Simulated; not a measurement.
{"formula": "RbSn2Br5", "space_group": "I4/mcm", "property": "Seebeck coefficient against doping and temperature", "of": {"carriers": "electrons"}, "method": {"name": "Boltzmann equation at a constant relaxation time, on HSE06's bands with spin–orbit coupling, as our own script fitted them to its levels and r²SCAN's", "program": "The DFT code and BoltzTraP2 26.3.1", "known_error": "In our only tests with gaps over 1 eV in r²SCAN, on three oxides and TiCoSb, whose gaps reach 2.2 eV, it fell short of all 14 measured coefficients, typically by a third."}, "notes": ["BoltzTraP2 interpolated the bands from 143 k-points that symmetry leaves distinct, and misses further points near the edges by about 1 meV.", "Each mass is that of one parabolic band with as many electrons and the same conductivity or Seebeck coefficient.", "While one sign of carrier conducts, the coefficient depends on how the relaxation time changes with energy, and not on its length. The second set of values has scattering in proportion to the density of states, which in doped crystals missed measurements by more, nearly always falling short, and sometimes had the wrong sign.", "Doping only moves the Fermi level in the static crystal's bands, which is crude at 10²¹ per cm³. Phonon drag and polarons are left out, and whether the crystal can be so doped or so heated isn't calculated.", "The remaining notes are on the crystal's structure and ground state.", "The gap of a halide in r²SCAN+rVV10 is typically 25 to 35% too narrow, by our tests."], "caution": "Some of these results are doubtful; see the notes after them.", "structure": {"cell": {"a": 8.355, "c": 14.604}, "sites": [["Rb", "4a", 0, 0, 0.25], ["Sn", "8h", 0.1777, 0.6777, 0], ["Br", "4c", 0, 0, 0], ["Br", "16l", 0.1605, 0.6605, 0.364]], "relaxed_in": "r²SCAN+rVV10", "starting_structure": "a calculated one from the Materials Project"}, "values": {"net_doping_per_cm3": [1e+18, 1e+19, 1e+20, 1e+21], "seebeck_coefficient_microvolt_per_K": {"300 K": [-482, -285, -98, -47], "600 K": [-553, -355, -164, -78], "900 K": [-610, -413, -223, -103]}, "seebeck_coefficient_with_scattering_by_density_of_states_microvolt_per_K": {"300 K": [-454, -260, -82, 27], "600 K": [-520, -322, -127, 4], "900 K": [-559, -361, -165, -26]}, "seebeck_coefficient_by_axis_microvolt_per_K": {"a": {"300 K": [-482, -285, -98, -47], "600 K": [-553, -355, -164, -77], "900 K": [-610, -412, -223, -103]}, "c": {"300 K": [-414, -218, -62, -81], "600 K": [-530, -336, -184, -161], "900 K": [-671, -476, -310, -197]}}, "conductivity_over_relaxation_time_1e18_per_ohm_m_s": {"300 K": [0.066, 0.65, 6.0, 33], "600 K": [0.058, 0.57, 5.3, 33], "900 K": [0.049, 0.49, 4.6, 32]}, "conductivity_over_relaxation_time_by_axis_1e18_per_ohm_m_s": {"a": {"300 K": [0.098, 0.98, 9.0, 50], "600 K": [0.086, 0.86, 8.0, 49], "900 K": [0.074, 0.74, 6.9, 47]}, "c": {"300 K": [0.00051, 0.0046, 0.023, 0.26], "600 K": [0.0003, 0.0029, 0.023, 0.32], "900 K": [0.00027, 0.0027, 0.026, 0.38]}}, "fermi_level_above_the_conduction_band_bottom_eV": {"300 K": [-0.08, -0.02, 0.07, 0.34], "600 K": [-0.22, -0.1, 0.04, 0.31], "900 K": [-0.38, -0.2, 0.0, 0.29]}, "conductivity_mass_in_electron_masses": {"300 K": [0.43, 0.43, 0.47, 0.85], "600 K": [0.49, 0.49, 0.53, 0.86], "900 K": [0.57, 0.57, 0.61, 0.89]}, "seebeck_mass_in_electron_masses": {"300 K": [0.92, 0.9, 0.76, 1.6], "600 K": [0.79, 0.79, 0.75, 1.3], "900 K": [0.82, 0.82, 0.84, 1.2]}, "highest_power_factor_over_relaxation_time_1e10_W_per_m_K2_s": {"300 K": 7.3, "600 K": 20, "900 K": 34}, "doping_at_that_power_factor_per_cm3": {"300 K": 4e+19, "600 K": 1e+21, "900 K": 1e+21}, "seebeck_coefficient_at_that_power_factor_microvolt_per_K": {"300 K": -169, "600 K": -78, "900 K": -103}, "with_a_coefficient_of_at_least_100_microvolt_per_K": {"highest_power_factor_over_relaxation_time_1e10_W_per_m_K2_s": {"600 K": 14}, "doping_at_that_power_factor_per_cm3": {"600 K": 1e+20}, "seebeck_coefficient_at_that_power_factor_microvolt_per_K": {"600 K": -167}}, "gap_of_these_bands_eV": 2.95}, "ground_state": {"method": "r²SCAN+rVV10", "program": "dft", "energy_above_hull_meV_per_atom": 0, "magnetic_order": "none"}, "notes_on_the_results": {"notes": ["The bands are r²SCAN's, corrected by a fit to HSE06's own levels at 34 k-points. Near the edges the fit misses a point that is left out of it by about 1 meV, on average.", "The bands have a gap of 2.95 eV, against a gap of 2.50 eV in r²SCAN with spin–orbit coupling.", "Within 0.3 eV of their bottom, the conduction bands have minima at the zone-boundary point k = (0, 0, 1) (one valley). Here k is in the reciprocal axes of the conventional cell. Valleys with a barrier of under 15 meV between them count as one.", "The values without an axis are for grains of all orientations side by side. It can conduct under 5% as well along c as it does at best, so the coefficient there is of little use.", "The highest power factor is sought among the dopings of 10¹⁷ to 10²¹ per cm³ that give the coefficient the carriers' own sign, and leave the Fermi level within 0.5 eV of the gap. At 600 and 900 K it is still rising at one of those limits. At 600 K its coefficient is under 100 μV/K in size, so the carriers' own conduction of heat would leave a poor thermoelectric."]}, "run_times": {"this_property": ["r²SCAN single point, 2 runs (16 atoms): 10 s (16 k-points) and 15 s (75 k-points) on 4 vCPUs (AMD EPYC).", "r²SCAN single point with band energies (16 atoms, 16 k-points, bands at 38 k-points): 8 s on 16 vCPUs (AMD EPYC).", "r²SCAN single point with band energies, 4 runs (16 atoms, 16 k-points): from 12 s to 17 s (both of those: bands at 15 k-points) on 4 vCPUs (AMD EPYC), summing to 58 s.", "r²SCAN+SOC single point with band energies, 5 runs (16 atoms, 16 k-points): from 10 s (bands at 12 k-points) to 97 s (bands at 85 k-points) on 16 vCPUs, summing to 3.6 min.", "Gaussian-process model of a hybrid's correction to the bands, 3 runs: 1 s each on 4 vCPUs (AMD EPYC), summing to 3 s.", "HSE06+SOC single point with band energies, 2 runs (16 atoms, 2×2×2 k-mesh, light settings): 2.1 min (bands at 12 k-points) and 3.1 min (bands at 18 k-points) on 32 vCPUs (Intel Xeon).", "BoltzTraP2, band interpolation and Boltzmann transport (16 atoms, 10 bands, 143 irreducible k-points): 3 s on 4 vCPUs (AMD EPYC).", "BoltzTraP2, band interpolation and search for valleys (16 atoms, 10 bands, 143 irreducible k-points): 2 s on 4 vCPUs (AMD EPYC).", "Together these used 3.8 vCPU-hours."]}}